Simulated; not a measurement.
{"formula": "Ba8CoNb6O24", "space_group": "P-3m1", "property": "orbital make-up of the electronic states", "method": {"name": "r²SCAN+U (U = 2.3 eV on Co), with Löwdin's projections of the states", "program": "our DFT code", "known_error": "In our tests on eleven compounds of Cr to Ni, VASP's U, which acts on other orbitals than our DFT code's, gave the d states 1 to 9 points more of the valence edge, in one made the lowest empty state another band's, and moved the d states' centre up by up to 0.4 eV and the anion's p down by up to 0.6 in the five where those were compared, while another choice of orbitals often changes a share by 10 to 60% of itself."}, "notes": ["Our DFT code projects the states on free atoms' orbitals, made orthogonal by Löwdin's method, and our own script averages over energy, so counts and shares are approximate.", "A shell's centre is the mean energy of the middle 80% of its filled states, over all its element's atoms, and its marks are the means around their 10% and 90% points. Its count includes its share of the bonds, so a formally empty shell has one too.", "What a shell has below the lowest energy that is counted, as in the 2s bands of N, O and F, is left out, so its count can be short.", "Energies are from the valence-band top, and states are counted down to −12 eV, or −17 for Ba 5p. A shell may have gaps between its marks, so its centre is a mean and needn't be a level. Weight in a distant band can pull a mark far out, and the centre too.", "The U lowers the filled states of the shell that it acts on and raises the empty ones, so these figures depend on its size.", "The shares of the highest filled and the lowest empty state are means over any states that are degenerate with them. Those within 0.3 eV can differ, since a flatter band nearby can outweigh that state.", "The rest of the states lies in shells that aren't named, such as most elements' outer s, or in no orbital, as between the atoms. Most metals' empty p shells aren't projected on, so their neighbours' counts and shares take in part of that weight.", "The empty d shell of Ba is projected on for the shares, and not for the counts.", "The d shell of Ba is wide enough to take in part of the neighbours' states, so its weight in the filled states can be too high.", "These states are calculated without spin–orbit coupling, which would split Ba 5p.", "The remaining notes are on the crystal's structure and ground state.", "In our tests on oxides, the gap in r²SCAN with a U missed measured ones by 0.5 eV on average, and was about as often too wide as too narrow.", "r²SCAN+U can choose the wrong magnetic order, or give one to a crystal that really has none."], "caution": "The crystal's structure or ground state is in some doubt; see the notes after the results.", "values": {"filled_shells": {"Ba 5p": {"electrons_per_atom": 5.9, "centre_eV": -10.75, "lower_mark_eV": -11.2, "upper_mark_eV": -9.3}, "Co 3d": {"electrons_per_atom": 7.2, "centre_eV": -2.53, "lower_mark_eV": -5.0, "upper_mark_eV": -0.2}, "Nb 4d": {"electrons_per_atom": 2.6, "centre_eV": -3.71, "lower_mark_eV": -5.3, "upper_mark_eV": -2.4}, "O 2p": {"electrons_per_atom": 5.0, "centre_eV": -2.35, "lower_mark_eV": -4.4, "upper_mark_eV": -0.9}}, "shares_within_0.3_eV_of_the_valence_band_top_percent": {"Co 3d": 66, "O 2p": 30, "Nb 4d": 2, "Ba 5d": 1, "the rest": 1}, "shares_within_0.3_eV_of_the_conduction_band_bottom_percent": {"Nb 4d": 57, "Co 3d": 22, "O 2p": 13, "Ba 5d": 5, "the rest": 3}, "shares_of_the_highest_filled_state_percent": {"Co 3d": 65, "O 2p": 32, "Ba 5d": 1, "the rest": 1}, "shares_of_the_lowest_empty_state_percent": {"Nb 4d": 53, "Co 3d": 27, "O 2p": 11, "Ba 5d": 6, "the rest": 3}, "other_spins_edge_below_the_valence_band_top_eV": 0.4, "other_spins_edge_above_the_conduction_band_bottom_eV": 0.24, "top_and_bottom_have_opposite_spins": false}, "structure": {"cell": {"a": 5.801, "c": 18.928}, "sites": [["Ba", "2c", 0, 0, 0.1857], ["Ba", "2d", "1/3", "2/3", 0.0616], ["Ba", "2d", "1/3", "2/3", 0.4559], ["Ba", "2d", "1/3", "2/3", 0.6824], ["Co", "1a", 0, 0, 0], ["Nb", "2c", 0, 0, 0.3853], ["Nb", "2d", "1/3", "2/3", 0.2535], ["Nb", "2d", "1/3", "2/3", 0.8786], ["O", "6i", 0.1637, 0.8363, 0.5707], ["O", "6i", 0.1692, 0.8308, 0.3072], ["O", "6i", 0.1726, 0.8274, 0.9342], ["O", "6i", 0.4988, 0.5012, 0.1871]], "relaxed_in": "r²SCAN+U (U = 2.3 eV on Co)", "starting_structure": "a calculated one from the Materials Project"}, "ground_state": {"method": "r²SCAN+U", "program": "our DFT code", "energy_above_hull_meV_per_atom": 0, "magnetic_order": "ferromagnetic", "kind_of_order_is_decided_in_this_method": false}, "notes_on_the_results": {"notes": ["The highest energy at which Ba 5p holds most of the states is −10.35 eV, and the next band begins 4.95 eV above that.", "The remaining notes are on the crystal's structure and ground state.", "The magnetic order is undecided, since the lowest states are too close to rank with confidence.", "The gap depends on the order: in r²SCAN+U and on the same k-points, another state, with opposed spins and no net moment, has a gap that is 0.20 eV wider.", "The electrons with a U may settle in several states, and this is the lowest that a search found in this cell."]}, "run_times": {"this_property": ["Our DFT code, r²SCAN+U single point with density of states, 2 runs (39 atoms, 75 k-points, 363-point k-mesh for the density of states, spin-polarised): 11 to 34 min each on 16 vCPUs (Intel Xeon).", "Of these, the runs added for the analysis of the shells (methods run: r²SCAN+U) used 2.8 vCPU-hours.", "Of these, the runs added for the analysis of the band edges (methods run: r²SCAN+U) used 9.0 vCPU-hours.", "A calculation may also rest on runs that weren't added for it."]}}